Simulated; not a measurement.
{"formula": "AcIBrF", "space_group": "R3m", "property": "relaxed structure and formation energy", "method": {"name": "r²SCAN+rVV10", "program": "our DFT code", "known_error": "On layered crystals in our tests, it missed measured formation enthalpies by 0.08 eV per atom and volumes by 1.9% on average."}, "notes": ["The values with spin–orbit coupling rest on a further run, with no atom moved. All the others leave it out. In our tests on six compounds, our DFT code and VASP differed by 0.01 eV per atom on average in the coupling's effect on the formation energy.", "The hull is built from a list of measured and predicted phases of these elements, in the same method. Most of those were relaxed by a learned potential and then loosely by DFT, which in a few left the potential's cell as it was.", "Our list of phases has no other structure of this formula, so none was compared.", "Actinium has no stable isotope, so this crystal is radioactive.", "The gap of a halide in r²SCAN+rVV10 is typically 25 to 35% too narrow, by our tests.", "With spin–orbit coupling a gap in r²SCAN+rVV10 is usually too narrow, so it needn't be nearer the real one than the gap without."], "structure": {"cell": {"a": 4.393, "c": 22.377}, "sites": [["Ac", "3a", 0, 0, 0], ["I", "3a", 0, 0, 0.2309], ["Br", "3a", 0, 0, 0.4207], ["F", "3a", 0, 0, 0.667]], "relaxed_in": "r²SCAN+rVV10", "before_relaxation": {"source": "a calculated one from the Alexandria database", "space_group": "R3m", "cell": {"a": 4.434, "c": 24.407}, "sites": [["Ac", "3a", 0, 0, 0], ["I", "3a", 0, 0, 0.2392], ["Br", "3a", 0, 0, 0.4138], ["F", "3a", 0, 0, 0.667]]}}, "values": {"formation_energy_eV_per_atom": -2.965, "energy_above_hull_meV_per_atom": 10, "cohesive_energy_eV_per_atom": 4.88, "band_gap_eV": 3.99, "gap_is_direct": false, "least_direct_gap_eV": 4.03, "density_g_per_cm3": 6.03, "volume_Å3_per_atom": 31.17, "magnetic_order": "none", "formation_energy_with_spin_orbit_eV_per_atom": -2.953, "band_gap_with_spin_orbit_eV": 3.66, "least_direct_gap_with_spin_orbit_eV": 3.71, "dimensions_of_bonding": 2, "is_polar": true, "nearest_neighbours_Å": {"Ac–F": 2.54, "Br–F": 3.2, "Ac–I": 3.42}, "neighbours": {"Ac": "3 F at 2.54 Å, 3 Br at 3.20 Å and 3 I at 3.42 Å", "I": "3 Ac at 3.42 Å", "Br": "3 F at 3.20 Å and 3 Ac at 3.20 Å", "F": "3 Ac at 2.54 Å"}, "lowest_mixture_of_other_formulas": [{"formula": "AcBr3", "space_group": "P6_3/m", "share_of_atoms": 0.333, "formation_energy_eV_per_atom": -2.394, "structure_is_from": "the Materials Project"}, {"formula": "AcIF2", "space_group": "P-3m1", "share_of_atoms": 0.333, "formation_energy_eV_per_atom": -3.731, "structure_is_by_analogy": true}, {"formula": "AcI2F", "space_group": "R3m", "share_of_atoms": 0.333, "formation_energy_eV_per_atom": -2.799, "structure_is_from": "Alexandria"}], "energy_above_that_mixture_meV_per_atom": 10}, "notes_on_the_results": {"notes": ["DFT reaches this structure both by itself and after a learned potential has taken the relaxation's first steps. No distortion of lower symmetry was looked for, except any that an order of spins or orbitals brings, so the crystal may be unstable against one.", "Through its 3 I, 3 Br and 3 F, Ac shares faces with 6 Ac.", "The strongest bonds, judged by their lengths, form layers, and the shortest contact between those is I–Br at 4.09 Å.", "The formation energy is relative to fcc Ac, solid I₂, solid Br₂ and F₂ molecules.", "No moments survive from a start with parallel spins.", "The band gap is indirect, from Γ to the zone-boundary point k = (0, 0, 1.5). The least direct gap lies at the zone-boundary point k = (0, 0, 1.5). Here k is in the reciprocal axes of the conventional cell."]}, "run_times": {"relaxation_and_ground_state": ["The learned potential PET-MAD, first guess at the structure, which DFT may not use (4 atoms): 12 s on 4 vCPUs (Intel Xeon).", "Our DFT code, r²SCAN+rVV10 single point, 3 runs (4 atoms): from 14 s (49 k-points) to 34 s (64 k-points, spin-polarised) on 4 vCPUs (Intel Xeon), summing to 82 s.", "Our DFT code, r²SCAN+rVV10 relaxation, 4 runs (4 atoms): from 20 s (338 k-points, 2 steps) to 58 s (81 k-points, 10 steps) on 4 vCPUs (AMD EPYC), summing to 2.2 min.", "Our DFT code, r²SCAN+rVV10 single point with band energies, 3 runs (4 atoms, 81 k-points): from 10 s (bands at 7 k-points) to 17 s (bands at 68 k-points) on 4 vCPUs (AMD EPYC), summing to 38 s.", "Our DFT code, r²SCAN+rVV10+SOC single point with band energies (4 atoms, 49 k-points, bands at 9 k-points): 36 s on 4 vCPUs (Intel Xeon).", "Our DFT code, r²SCAN+rVV10+SOC single point with band energies (4 atoms, 49 k-points, with a search for the band edges over many further k-points): 45 s on 16 vCPUs (Intel Xeon).", "Together these used 32 vCPU-minutes."]}}